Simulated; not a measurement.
{"formula": "ScNi4Al8", "space_group": "I4/mmm", "property": "orbital make-up of the electronic states", "method": {"name": "r²SCAN, with Löwdin's projections of the states", "program": "our DFT code", "known_error": "In our tests on 61 crystals, our DFT code and VASP agreed within 0.05 eV on a centre and 1 point on a share nine times in ten, but another choice of orbitals often changes a share by 10 to 60% of itself, and typically moves a centre by 0.1 eV, or by 0.3 for an early metal's d and 0.7 for a metal's p."}, "notes": ["Our DFT code projects the states on free atoms' orbitals, made orthogonal by Löwdin's method, and our own script averages over energy, so counts and shares are approximate.", "A shell's centre is the mean energy of the middle 80% of its filled states, over all its element's atoms, and its marks are the means around their 10% and 90% points. Its count includes its share of the bonds, so a formally empty shell has one too.", "Energies are from the Fermi level, and states are counted down to −12 eV, or −17 for Sc 3d and Al 3p. A shell may have gaps between its marks, so its centre is a mean and needn't be a level. Weight in a distant band can pull a mark far out, and the centre too.", "Densities of states are of both spins, and are converged to about 5%, except beside narrow peaks and in dips. Those at the Fermi level are averaged over about 0.1 eV, so beside a steep edge they take in its tail.", "The rest of the states lies in shells that aren't named, such as most elements' outer s, or in no orbital, as between the atoms. Most metals' empty p shells aren't projected on, so their neighbours' counts and shares take in part of that weight.", "The d shell of Sc is wide enough to take in part of the neighbours' states, so its weight in the filled states and at the Fermi level can be too high."], "values": {"filled_shells": {"Sc 3d": {"electrons_per_atom": 2.0, "centre_eV": -2.16, "lower_mark_eV": -5.6, "upper_mark_eV": -0.4}, "Ni 3d": {"electrons_per_atom": 8.9, "centre_eV": -2.49, "lower_mark_eV": -4.0, "upper_mark_eV": -1.2}, "Al 3p": {"electrons_per_atom": 2.3, "centre_eV": -4.2, "lower_mark_eV": -8.4, "upper_mark_eV": -1.0}}, "states_at_the_fermi_level_per_eV_per_atom": 0.34, "mean_states_per_eV_per_atom_in_ranges_from_the_fermi_level": {"−1.5 to 0 eV": 0.52, "−0.3 to 0 eV": 0.33, "0 to 0.3 eV": 0.37, "0 to 1.5 eV": 0.33}, "shares_at_the_fermi_level_percent": {"Ni 3d": 37, "Al 3p": 33, "Sc 3d": 16, "the rest": 14}, "states_at_the_fermi_level_per_eV_per_atom_of_its_element": {"Sc 3d": 0.71, "Ni 3d": 0.41, "Al 3p": 0.18}}, "structure": {"cell": {"a": 8.448, "c": 5.016}, "sites": [["Sc", "2a", 0, 0, 0], ["Ni", "8f", 0.25, 0.25, 0.25], ["Al", "8i", 0.3405, 0, 0], ["Al", "8j", 0.2797, 0.5, 0]], "relaxed_in": "r²SCAN", "starting_structure": "a calculated one from the Alexandria database"}, "ground_state": {"method": "r²SCAN", "program": "our DFT code", "energy_above_hull_meV_per_atom": 8, "magnetic_order": "none"}, "notes_on_the_results": {"notes": ["Within 1.5 eV of the Fermi level the density of states, per eV and atom and averaged over about 0.1 eV, is highest (1.36) at the lower end of that range. Within 1.5 eV of the Fermi level it is lowest (0.27) at +0.80 eV."]}, "run_times": {"this_property": ["Our DFT code, r²SCAN single point with density of states (13 atoms, 8×8×8 k-mesh, 15×15×15 k-mesh for the density of states): 23 s on 16 vCPUs (AMD EPYC)."]}}